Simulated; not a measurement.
{"formula": "BaNdCo2O5", "space_group": "P4/mmm", "property": "plasma frequency and Fermi velocity", "method": {"name": "r²SCAN+U (U = 2.3 eV on Co)", "program": "Our DFT code and BoltzTraP2 26.3.1", "known_error": "In our tests on 28 metals, its plasma frequencies missed the measured ones by 13% in the median and were mostly too high, most of all in the magnets Fe and FeSn, at 1.7 and 2.6 times the measured."}, "notes": ["BoltzTraP2 interpolated the bands from 1305 irreducible k-points. The sums over the Fermi surface are at 300 K, without spin–orbit coupling. The plasma frequency is Drude's, unscreened. All electrons are taken to have one mean free path λ, which isn't calculated. Correlations that make electrons heavier are left out.", "These figures depend on the U, and this method can leave a real Mott insulator metallic.", "These are the figures of the magnetic order that is given, and can change much with that order.", "The remaining notes are on the crystal's structure and ground state.", "A real form can lie above another if it is made at high pressure or temperature. DFT can also misrank two forms, as r²SCAN puts rutile above anatase, and hcp Co above bcc.", "Nd is calculated as trivalent, with its 4f electrons held in the core, so their moment and levels are left out. Its PAW file is pslibrary's, regenerated with an added f projector that was set by agreement with VASP.", "r²SCAN+U can choose the wrong magnetic order, or give one to a crystal that really has none.", "With a U, an order of the d orbitals can distort a crystal far more than it really does."], "caution": "Some of these results are doubtful; see the notes after them.", "structure": {"cell": {"a": 3.928, "c": 7.66}, "sites": [["Ba", "1a", 0, 0, 0], ["Nd", "1b", 0, 0, 0.5], ["Co", "2h", 0.5, 0.5, 0.2555], ["O", "1c", 0.5, 0.5, 0], ["O", "4i", 0, 0.5, 0.3037]], "relaxed_in": "r²SCAN+U (U = 2.3 eV on Co)", "starting_structure": "a measured one from the Crystallography Open Database"}, "values": {"plasma_frequency_eV": 2.51, "rms_fermi_velocity_1e5_m_per_s": 5.56, "resistivity_times_mean_free_path_1e-16_ohm_m2": 44.6, "lowest_plasma_frequency_eV": 0.14, "highest_plasma_frequency_eV": 3.07, "resistivity_times_mean_free_path_along_best_axis_1e-16_ohm_m2": 29.8, "resistivity_times_mean_free_path_along_worst_axis_1e-16_ohm_m2": null}, "ground_state": {"method": "r²SCAN+U", "program": "our DFT code", "energy_above_hull_meV_per_atom": 15, "magnetic_order_without_4f_moments": "antiferromagnetic"}, "notes_on_the_results": {"notes": ["The plasma frequency is 3.07 eV in the ab plane and 0.14 along c, with a root mean square of 2.51. On their own k-mesh, these sums have 0.10 states per eV and atom at the Fermi level.", "The resistivity times λ is 29.8 × 10⁻¹⁶ Ω m² in the ab plane and 7700 along c, with a harmonic mean of 44.6. A product of over 999 isn't given as a value, since it is only rough, and the k-mesh's noise can make it far too low.", "A plasma frequency under 0.2 eV may be mostly the k-mesh's noise.", "The remaining notes are on the crystal's structure and ground state.", "The crystal's relaxation began in space group Pmmm with 9 atoms in the primitive cell, and ended within 0.03 Å of the higher symmetry of space group P4/mmm.", "Another structure of this formula, one from the Materials Project in space group Fmmm, lies 15 meV per atom below the crystal.", "The crystal comes out as a metal with its U, which suits insulators: a U favours moments, and an order of charges or orbitals that would open a gap can be missed."]}, "run_times": {"this_property": ["Our DFT code, r²SCAN+U single point with band energies, 6 runs (9 atoms, 800 k-points, spin-polarised): from 54 s (bands at 508 k-points) to 75 s (bands at 653 k-points) on 16 vCPUs (AMD EPYC), summing to 6.5 min.", "BoltzTraP2, band interpolation and Boltzmann transport, 3 runs (8 atoms, 6 bands): from 8 s (204 irreducible k-points) to 17 s (1,305 irreducible k-points) on 4 vCPUs (AMD EPYC), summing to 33 s.", "Together these used 1.8 vCPU-hours."]}}